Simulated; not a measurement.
{"material": "amorphous Zn₅₃Ga₄₇ oxide", "family": "amorphous oxide semiconductors", "design": {"base": "Zn", "second": "Ga", "second_percent": 47, "third": null, "third_percent": 0, "fourth": null, "fourth_percent": 0}, "nominal_atomic_percent": {"Ga": 21.03, "O": 55.26, "Zn": 23.71}, "method": "The learned potential PET-MAD-S 1.6 cooled 6 melts of about 98 atoms (starting temperature 2800 to 3100 K) at 61 to 180 K/ps, with its pressure corrected to DFT's, to 45% of their starting temperature, and then to 300 K in a few ps. r²SCAN+rVV10 then relaxed each glass's atoms and volume at 0 K. Springs kept the hot anions from pairing. So fast a quench leaves more disorder than a real glass has, and the composition may really crystallise or unmix. VASP then calculated the cells in r²SCAN+rVV10 at one k-point, without spin. A cell counts as relaxed if no force is over 0.15 eV/Å. A learned potential proposes how the ions follow a strain or a field, and directions in which it slides are pinned. That can leave one cell's modulus a fifth too high. The moduli are Voigt's averages, an upper bound. Neighbours are counted within 1.32 times the cation's usual distance to its three nearest anions, and their means are over the cations. The mean bond length averages each kind of bond's median. The formation energy is from the elements' crystals and molecules, whose runs had their own cutoff and k-meshes, with no correction. The electrons' responses are plain r²SCAN's. ε∞ is from our DFT code, by perturbation theory on a 3×3×3 mesh, with the cells as VASP had relaxed them. The ions' part of κ is VASP's, with Born charges from a finite field at one k-point. The spectrum is VASP's, of independent electrons on a 3×3×3 mesh, with the empty bands raised by HSE06's shift. Tauc's line is fitted where α is 30,000 to 200,000 per cm, and no gap is given where it ends well below the cells' lowest transitions. The index is at 633 nm, from our DFT code's ε∞, with that spectrum's dispersion.", "check_against_measurements": {"summary": "Against measurements on dense films and bulk glasses of oxides and oxynitrides, this method's mean error, and its root-mean-square error in a change, were: density 1% low and 5% (45 cases); Young's modulus 18% low and 21% (29 cases); index 1% high and 3% (34 cases); dielectric constant κ 3% low and 37% (76 cases); Tauc gap 13% low and 23% (31 cases, and 1 with no value). Over amorphous materials of all sorts, they were 1% high and 2% for 50 bond lengths, and 1% high and 13% for 53 coordination numbers. No formation energy or thermal conductivity was compared. Those cases had ε∞ from VASP's finite field at one k-point, so the index and κ with our DFT code's ε∞ haven't been compared with measurements.", "properties": {"density": {"bar": "met", "least_change_taken_as_resolved": "12%"}, "Young's modulus": {"bar": "missed, with an error in a change of 21% (23% among films), against a bar of 11% and 64% for predicting no change", "least_change_taken_as_resolved": "26%"}, "refractive index": {"bar": "missed, with an error in a change of 4.1% among films, against a bar of 3.5% and 19% for predicting no change", "least_change_taken_as_resolved": "7%"}, "dielectric constant κ": {"bar": "missed, with an error in a change of 37% (45% among films), against a bar of 15% and 90% for predicting no change", "least_change_taken_as_resolved": "57%"}, "mean bond length": {"bar": "missed, with an error in a change of 2.7% among films, against a bar of 2% and 22% for predicting no change", "least_change_taken_as_resolved": "4%"}, "mean coordination number": {"bar": "missed, with an error in a change of 13% (15% among films), against a bar of 10% and 69% for predicting no change", "least_change_taken_as_resolved": "17%"}}}, "density_g_per_cm3": {"mean": 5.28, "standard_error": 0.057, "cells": 6}, "youngs_modulus_gpa": {"mean": 91.316, "standard_error": 3.422, "cells": 5}, "refractive_index": {"mean": 1.992, "standard_error": 0.012, "cells": 4}, "static_dielectric_constant": {"mean": 12.418, "standard_error": 0.74, "cells": 4}, "mean_coordination": {"mean": 4.269, "standard_error": 0.027, "cells": 6}, "mean_bond_length_angstrom": {"mean": 1.931, "standard_error": 0.004, "cells": 6}, "formation_energy_ev_per_atom": {"mean": -1.78, "standard_error": 0.005, "cells": 6}, "reuss_lower_bound_on_youngs_modulus_gpa": 83.946, "neighbours": {"Ga": {"O": {"number": 4.331, "median_distance_angstrom": 1.874}}, "O": {"Ga": {"number": 1.647, "median_distance_angstrom": 1.874}, "Zn": {"number": 1.81, "median_distance_angstrom": 1.982}}, "Zn": {"O": {"number": 4.214, "median_distance_angstrom": 1.982}}}, "notes_on_the_results": {"remarks": ["1 of the 6 melts showed Bragg peaks at first, and ended amorphous only when cooled again, faster.", "Cell 1 gave no elastic constants. They came out unstable, which this method's noise can cause.", "HSE06's highest filled and lowest empty levels at Γ, which may be a defect's, lie 2.79, 2.99, 3.04, 2.93 eV apart in the cells. It puts the six levels on each side of the gap 1.30 eV further apart, on average, than r²SCAN does.", "No Tauc gap is given, since the fitted line ends below the cells' lowest transitions.", "The cells' own indices are 2.007, 1.961, 1.986, 2.014, and those cells' mean density is 5.334 g/cm³."]}, "run_times": ["melt and quench on the learned potential PET-MAD-S 1.6, 2 runs (96 atoms): 5,870 to 8,050 s each on 4 vCPUs (AMD EPYC).", "r²SCAN response to a field in our DFT code, 4 runs (96 to 103 atoms): 24 to 27 s each on one H100."]}